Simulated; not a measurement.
{"formula": "CuSbSe2", "space_group": "Pnma", "property": "pair of antisites", "of": {"defect": "Cu and Sb on each other's sites", "charge": 0}, "method": {"name": "r²SCAN+rVV10 supercell, relaxed in a fixed cell", "program": "dft", "known_error": "It wasn't checked against measurement; in our tests larger cells changed it by up to 0.52 eV, and may change it by more where the two atoms aren't neighbours or leave their sites."}, "notes": ["Two nearby atoms of unlike elements, from among Cu and Sb, were exchanged in a supercell of 64 atoms that repeats every 10.2 Å, and all atoms were relaxed in the fixed cell.", "Only the neutral defect was calculated, though in a crystal with a gap a charged one may cost less.", "The values leave out spin–orbit coupling.", "The remaining notes are on the crystal's structure and ground state.", "r²SCAN+rVV10 puts Cu's and Ag's filled d levels too high, so such a compound's gap is typically 0.6 to 1.1 eV too narrow, and can close."], "structure": {"cell": {"a": 6.347, "b": 3.969, "c": 14.923}, "sites": [["Cu", "4c", 0.2462, 0.25, 0.1716], ["Sb", "4c", 0.2749, 0.25, 0.9404], ["Se", "4c", 0.1213, 0.25, 0.3236], ["Se", "4c", 0.3756, 0.25, 0.5972]], "relaxed_in": "r²SCAN+rVV10", "starting_structure": "a calculated one from the Materials Project"}, "values": {"energy_to_exchange_two_nearby_atoms_eV": 1.8}, "ground_state": {"method": "r²SCAN+rVV10", "program": "dft", "energy_above_hull_meV_per_atom": 0, "magnetic_order": "none"}, "notes_on_the_results": {"notes": ["The pair is Cu–Sb (3.46 Å), whose exchange takes 1.80 eV.", "The mean distance to the atoms that were nearest to each site goes from 2.40 to 2.70 Å with Sb on Cu's site (4 Se) and from 2.68 to 2.32 Å with Cu on Sb's site (3 Se). The distances that shorten by 0.4 Å or more, to under 3.6 Å, are 2 Cu–Se from 2.72 to 2.32 Å and 1 Sb–Se from 3.97 to 3.54 Å. One Cu atom moves by 1.0 Å.", "The crystal's gap in r²SCAN+rVV10 is 0.71 eV, and the swap leaves no level deep in it, and no free electrons or holes.", "A learned potential (PET-OMat) gave DFT its first guess, and found no other low minimum by pushing the atoms around this pair, leaving aside any in which it goes back."]}, "run_times": {"this_property": ["The learned potential PET-OMat, relaxations of a supercell with an antisite pair (64 atoms, 1 defect position): 34 s on 16 vCPUs (Intel Xeon).", "r²SCAN+rVV10 relaxation in a fixed cell, 2 runs (64 atoms, 8 k-points): 1.9 min (6 steps) and 1.9 min (7 steps) on 16 vCPUs (Intel Xeon).", "r²SCAN+rVV10 single point, 3 runs (64 atoms): from 92 s to 1.9 min (both of those: 8 k-points, spin-polarised) on 16 vCPUs (Intel Xeon), summing to 5.2 min.", "r²SCAN+rVV10 single point (16 atoms, 32 k-points): 10 s on 4 vCPUs (Intel Xeon 6975P-C).", "Together these used 2.6 vCPU-hours.", "Its runs, timed or not, include those on the perfect crystal."]}}